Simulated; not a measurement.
{"formula": "Sr3Pd2Al", "space_group": "P2_1/c", "property": "plasma frequency and Fermi velocity", "method": {"name": "r²SCAN", "program": "The DFT code and BoltzTraP2 26.3.1", "known_error": "In our tests on 28 metals, its plasma frequencies missed the measured ones by 13% in the median and were mostly too high, most of all in the magnets Fe and FeSn, at 1.7 and 2.6 times the measured."}, "notes": ["BoltzTraP2 interpolated the bands from 4807 irreducible k-points. The sums over the Fermi surface are at 300 K, without spin–orbit coupling. The plasma frequency is Drude's, unscreened. All electrons are taken to have one mean free path λ, which isn't calculated. Correlations that make electrons heavier are left out."], "structure": {"cell": {"a": 9.626, "b": 7.595, "c": 10.41, "beta": 114.95}, "sites": [["Sr", "4e", 0.0777, 0.1596, 0.4096], ["Sr", "4e", 0.2669, 0.5316, 0.6847], ["Sr", "4e", 0.3301, 0.0185, 0.82], ["Pd", "4e", 0.1301, 0.7383, 0.9143], ["Pd", "4e", 0.4306, 0.2029, 0.5843], ["Al", "4e", 0.398, 0.6254, 0.0358]], "relaxed_in": "r²SCAN", "starting_structure": "a calculated one from the Alexandria database"}, "values": {"plasma_frequency_eV": 1.92, "rms_fermi_velocity_1e5_m_per_s": 2.57, "resistivity_times_mean_free_path_1e-16_ohm_m2": 36.9, "lowest_plasma_frequency_eV": 1.77, "highest_plasma_frequency_eV": 2.14, "resistivity_times_mean_free_path_along_best_axis_1e-16_ohm_m2": 30.5, "resistivity_times_mean_free_path_along_worst_axis_1e-16_ohm_m2": 42.9}, "ground_state": {"method": "r²SCAN", "program": "dft", "energy_above_hull_meV_per_atom": 70, "magnetic_order": "none"}, "notes_on_the_results": {"notes": ["The plasma frequency is 2.14 eV along b, 1.82 at 16° from the normal to the bc plane and 1.77 at 16° from c, with a root mean square of 1.92. On their own k-mesh, these sums have 0.61 states per eV and atom at the Fermi level.", "The resistivity times λ is 30.5 × 10⁻¹⁶ Ω m² along b, 39.5 at 14° from the normal to the bc plane and 42.9 at 14° from c, with a harmonic mean of 36.9."]}, "run_times": {"this_property": ["r²SCAN single point with band energies, 19 runs (24 atoms, 72 k-points): from 47 s (bands at 39 k-points) to 3.9 min (bands at 687 k-points) on 16 vCPUs, summing to 46 min.", "BoltzTraP2, band interpolation and Boltzmann transport, 5 runs (24 atoms, 10 bands): from 2 s (252 irreducible k-points) to 14 s (1,664 irreducible k-points) on 4 vCPUs (AMD EPYC), summing to 27 s.", "BoltzTraP2, band interpolation and Boltzmann transport (24 atoms, 10 bands, 4,807 irreducible k-points): 45 s on 32 vCPUs (AMD EPYC).", "Together these used 13 vCPU-hours."]}}